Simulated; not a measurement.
{"formula": "CrMn2Pt9", "space_group": "P4/mmm", "property": "orbital make-up of the electronic states", "method": {"name": "r²SCAN, with Löwdin's projections of the states", "program": "our DFT code", "known_error": "In our tests on 61 crystals, our DFT code and VASP agreed within 0.05 eV on a centre and 1 point on a share nine times in ten, but another choice of orbitals often changes a share by 10 to 60% of itself, and typically moves a centre by 0.1 eV, or by 0.3 for an early metal's d and 0.7 for a metal's p."}, "notes": ["Our DFT code projects the states on free atoms' orbitals, made orthogonal by Löwdin's method, and our own script averages over energy, so counts and shares are approximate.", "A shell's centre is the mean energy of the middle 80% of its filled states, over all its element's atoms, and its marks are the means around their 10% and 90% points. Its count includes its share of the bonds, so a formally empty shell has one too.", "Energies are from the Fermi level, and states are counted down to −12 eV, or −17 for Cr 3d. A shell may have gaps between its marks, so its centre is a mean and needn't be a level. Weight in a distant band can pull a mark far out, and the centre too.", "Densities of states are of both spins, and are converged to about 5%, except beside narrow peaks and in dips. Those at the Fermi level are averaged over about 0.1 eV, so beside a steep edge they take in its tail.", "The rest of the states lies in shells that aren't named, such as most elements' outer s, or in no orbital, as between the atoms. Most metals' empty p shells aren't projected on, so their neighbours' counts and shares take in part of that weight.", "These states are calculated without spin–orbit coupling, which would split Pt 5d.", "The remaining notes are on the crystal's structure and ground state.", "r²SCAN puts the magnetic metals Cr, Fe and Co too low in energy beside many of their compounds, so one that has been made can seem unstable, most of all where that element is among its competing phases.", "r²SCAN can give a metal moments that are too large, or that the real one lacks, and can choose the wrong order."], "caution": "The crystal's structure or ground state is in some doubt; see the notes after the results.", "structure": {"cell": {"a": 3.904, "c": 11.712}, "sites": [["Cr", "1a", 0, 0, 0], ["Mn", "2g", 0, 0, 0.3332], ["Pt", "1c", 0.5, 0.5, 0], ["Pt", "2e", 0, 0.5, 0.5], ["Pt", "2h", 0.5, 0.5, 0.3328], ["Pt", "4i", 0, 0.5, 0.1647]], "relaxed_in": "r²SCAN", "starting_structure": "a calculated one from the Alexandria database"}, "values": {"filled_shells": {"Cr 3d": {"electrons_per_atom": 4.9, "centre_eV": -2.21, "lower_mark_eV": -5.4, "upper_mark_eV": -0.4}, "Mn 3d": {"electrons_per_atom": 5.5, "centre_eV": -2.92, "lower_mark_eV": -5.3, "upper_mark_eV": -1.0}, "Pt 5d": {"electrons_per_atom": 9.0, "centre_eV": -3.56, "lower_mark_eV": -6.0, "upper_mark_eV": -1.0}}, "states_at_the_fermi_level_per_eV_per_atom": 0.93, "mean_states_per_eV_per_atom_in_ranges_from_the_fermi_level": {"−1.5 to 0 eV": 1.04, "−0.3 to 0 eV": 0.9, "0 to 0.3 eV": 0.93, "0 to 1.5 eV": 0.4}, "shares_at_the_fermi_level_percent": {"Pt 5d": 73, "Cr 3d": 16, "Mn 3d": 4, "the rest": 8}, "states_at_the_fermi_level_per_eV_per_atom_of_its_element": {"Cr 3d": 1.78, "Mn 3d": 0.2, "Pt 5d": 0.91}}, "ground_state": {"method": "r²SCAN", "program": "our DFT code", "energy_above_hull_meV_per_atom": 3, "magnetic_order": "antiferromagnetic", "kind_of_order_is_decided_in_this_method": false}, "notes_on_the_results": {"notes": ["Within 1.5 eV of the Fermi level the density of states, per eV and atom and averaged over about 0.1 eV, is highest (1.36) at −1.45 eV. Within 1.5 eV of the Fermi level it is lowest (0.14) at +1.40 eV.", "The remaining notes are on the crystal's structure and ground state.", "The magnetic order is undecided, since the lowest states are too close to rank with confidence."]}, "run_times": {"this_property": ["Our DFT code, r²SCAN single point with density of states (24 atoms, 243 k-points, 867-point k-mesh for the density of states, spin-polarised): 86 s on 16 vCPUs (AMD EPYC)."]}}